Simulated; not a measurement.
{"formula": "Sr2InAl3", "space_group": "Cm", "property": "surface energy and work function", "of": {"face": "(0 0 1)", "terminations": ["Sr, with Al at 0.24 Å beneath it as cut", "Sr, with In at 0.11 Å beneath it as cut"]}, "method": {"name": "r²SCAN on a slab", "program": "dft", "known_error": "In our r²SCAN tests, work functions were 0.2 eV too low on average and up to 0.7 (37 faces of 16 crystals), and five elements' mean surface energies within 21% of measurement; compounds' are untested."}, "notes": ["The surface stress is rough: in our test on one face of a metal, it went from 0.8 to 1.9 N/m with the mesh and the thickness.", "The cut breaks 14.5 Sr–Al (3.45 to 3.70 Å), 10.9 Sr–Sr (4.06 to 4.07 Å), 7.3 Sr–In (3.60 Å) and 3.6 In–Al (2.88 Å) bonds per nm², for the two new faces together.", "The slab's two sides differ, so its energy and stress are their means, and any pair of numbers is in the order of the terminations.", "The slab is bare and stoichiometric. A learned potential (PET-OMat) chose its cut and starting positions, from which r²SCAN relaxed it, with its middle held. A reconstruction may have been missed, and no other thickness was tried."], "values": {"mean_surface_energy_J_per_m2": 0.6, "work_function_eV": [2.72, 2.89], "mean_tensile_surface_stress_averaged_over_directions_N_per_m": 0.8, "outer_atoms_move_out_from_slab_middle_A": [{"Sr": 0.08}, {"Sr": 0.1}]}, "structure": {"cell": {"a": 11.321, "b": 4.865, "c": 7.996, "beta": 134.38}, "sites": [["Sr", "2a", 0, 0, 0], ["Sr", "2a", 0.0962, 0, 0.5968], ["In", "2a", 0.3888, 0, 0.5771], ["Al", "2a", 0.388, 0, 0.2001], ["Al", "2a", 0.7017, 0, 0.3827], ["Al", "2a", 0.7169, 0, 0.0422]], "relaxed_in": "r²SCAN", "starting_structure": "a calculated one from the Materials Project", "slab": {"atoms": 18, "thickness_A": 17.1, "surface_cell": {"a": 4.86, "b": 6.16, "gamma": 113.3}}}, "ground_state": {"method": "r²SCAN", "program": "dft", "energy_above_hull_meV_per_atom": 9, "magnetic_order": "none"}, "run_times": {"this_property": ["The learned potential PET-OMat, first guess at the structure, which DFT may not use (6 atoms): 9 s on 4 vCPUs (AMD EPYC).", "The learned potential PET-OMat, screening and relaxations of candidate slabs, 3 runs (at most 112 atoms): from 37 s (1 face) to 3.0 min (16 faces) on 16 vCPUs (AMD EPYC), summing to 4.5 min.", "r²SCAN relaxation in a fixed cell, 2 runs (18 atoms, 64 k-points, cell with vacuum, 4 steps): 4 s each on one H100 GPU.", "r²SCAN single point (18 atoms, 144 k-points, cell with vacuum): 3 s on one H100 GPU.", "r²SCAN single point, 2 runs (6 atoms, 12×12×12 k-mesh): 50 s each on 4 vCPUs (AMD EPYC).", "r²SCAN single point (18 atoms, 144 k-points, cell with vacuum): 25 s on 16 vCPUs (AMD EPYC).", "r²SCAN relaxation in a fixed cell (30 atoms, 25 k-points, cell with vacuum, 5 steps): 53 s on 16 vCPUs (Intel Xeon).", "r²SCAN single point, 2 runs: 33 s (6 atoms, 1,323 k-points) and 46 s (30 atoms, 49 k-points, cell with vacuum) on 16 vCPUs (Intel Xeon).", "Together these used 2.0 vCPU-hours and 11 s of an H100.", "These runs were for 3 cuts of its faces together."]}}